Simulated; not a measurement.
{"formula": "La3MnN5", "space_group": "I4/mcm", "property": "Bader charges", "method": {"name": "r²SCAN, with Bader's analysis of the density", "program": "our DFT code", "known_error": "In our tests on over 100 crystals, our DFT code's and VASP's mean charges of an element differed by 0.01 e in the median, and by about 0.3 e at most, in perchlorates, where our DFT code's match a calculation with all the electrons."}, "notes": ["Sites are numbered by element in the order of the structure's list, and are given only where an element's atoms differ by 0.05 e or more.", "A Bader charge is not an oxidation state: in a salt it's usually smaller, and in an alloy it also counts how the atoms share the space.", "Our own script averages the atoms' charges, and gives any maximum of the density on a bond between two like atoms of a non-metal or metalloid to those atoms.", "Electrons between the atoms, as in an electride, count as an atom's unless the density has a maximum there.", "The remaining notes are on the crystal's structure and ground state.", "r²SCAN can give a metal moments that are too large, or that the real one lacks, and can choose the wrong order."], "values": {"mean_charges_e": {"La": 1.9, "Mn": 1.54, "N": -1.45}, "charges_of_unlike_sites_e": {"La1": 1.97, "La2": 1.86, "N1": -1.68, "N2": -1.39}, "mean_basin_volumes_Å3": {"La": 18.4, "Mn": 7.6, "N": 13.9}}, "structure": {"cell": {"a": 6.886, "c": 11.136}, "sites": [["La", "4a", 0, 0, 0.25], ["La", "8h", 0.1762, 0.6762, 0], ["Mn", "4b", 0, 0.5, 0.25], ["N", "4c", 0, 0, 0], ["N", "16l", 0.1402, 0.6402, 0.3433]], "relaxed_in": "r²SCAN", "starting_structure": "a calculated one from the Alexandria database"}, "ground_state": {"method": "r²SCAN", "program": "our DFT code", "energy_above_hull_meV_per_atom": 0, "magnetic_order": "ferromagnetic"}, "run_times": {"this_property": ["Our DFT code, r²SCAN single point with Bader charges (18 atoms, 7×7×7 k-mesh, spin-polarised): 33 s on 16 vCPUs (AMD EPYC)."]}}